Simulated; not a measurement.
{"formula": "La2AuO4", "space_group": "Cmce", "property": "orbital make-up of the electronic states", "method": {"name": "r²SCAN, with Löwdin's projections of the states", "program": "our DFT code", "known_error": "In our tests on 61 crystals, our DFT code and VASP agreed within 0.05 eV on a centre and 1 point on a share nine times in ten, but another choice of orbitals often changes a share by 10 to 60% of itself, and typically moves a centre by 0.1 eV, or by 0.3 for an early metal's d and 0.7 for a metal's p."}, "notes": ["Our DFT code projects the states on free atoms' orbitals, made orthogonal by Löwdin's method, and our own script averages over energy, so counts and shares are approximate.", "A shell's centre is the mean energy of the middle 80% of its filled states, over all its element's atoms, and its marks are the means around their 10% and 90% points. Its count includes its share of the bonds, so a formally empty shell has one too.", "What a shell has below the lowest energy that is counted, as in the 2s bands of N, O and F, is left out, so its count can be short.", "Energies are from the Fermi level, and states are counted down to −12 eV. A shell may have gaps between its marks, so its centre is a mean and needn't be a level. Weight in a distant band can pull a mark far out, and the centre too.", "Densities of states are of both spins, and are converged to about 5%, except beside narrow peaks and in dips. Those at the Fermi level are averaged over about 0.1 eV, so beside a steep edge they take in its tail.", "The rest of the states lies in shells that aren't named, such as most elements' outer s, or in no orbital, as between the atoms. Most metals' empty p shells aren't projected on, so their neighbours' counts and shares take in part of that weight.", "The d shell of La is wide enough to take in part of the neighbours' states, so its weight in the filled states and at the Fermi level can be too high.", "The f shell of La is empty in the free atom, so its count is mixed in from other states, and its weight in the filled states and at the Fermi level depends much on the projection.", "These states are calculated without spin–orbit coupling, which would split Au 5d."], "values": {"filled_shells": {"La 5d": {"electrons_per_atom": 1.2, "centre_eV": -3.41, "lower_mark_eV": -5.2, "upper_mark_eV": -2.3}, "La 4f": {"electrons_per_atom": 0.2, "centre_eV": -2.51, "lower_mark_eV": -3.9, "upper_mark_eV": -1.7}, "Au 5d": {"electrons_per_atom": 9.2, "centre_eV": -4.32, "lower_mark_eV": -6.4, "upper_mark_eV": -1.7}, "O 2p": {"electrons_per_atom": 4.8, "centre_eV": -3.11, "lower_mark_eV": -5.9, "upper_mark_eV": -1.8}}, "states_at_the_fermi_level_per_eV_per_atom": 0.081, "mean_states_per_eV_per_atom_in_ranges_from_the_fermi_level": {"−1.5 to 0 eV": 0.13, "−0.3 to 0 eV": 0.11, "0 to 0.3 eV": 0.084, "0 to 1.5 eV": 0.062}, "shares_at_the_fermi_level_percent": {"Au 5d": 43, "O 2p": 41, "La 5d": 2, "La 4f": 1, "the rest": 14}, "states_at_the_fermi_level_per_eV_per_atom_of_its_element": {"La 5d": 0.005, "La 4f": 0.002, "Au 5d": 0.24, "O 2p": 0.058}}, "structure": {"cell": {"a": 12.644, "b": 5.9, "c": 5.897}, "sites": [["La", "8d", 0.3454, 0, 0], ["Au", "4a", 0, 0, 0], ["O", "8e", 0.25, 0.2412, 0.25], ["O", "8f", 0, 0.203, 0.7032]], "relaxed_in": "r²SCAN", "starting_structure": "a calculated one from the Alexandria database"}, "ground_state": {"method": "r²SCAN", "program": "our DFT code", "energy_above_hull_meV_per_atom": 81, "magnetic_order": "none"}, "notes_on_the_results": {"notes": ["Within 1.5 eV of the Fermi level the density of states, per eV and atom and averaged over about 0.1 eV, is highest (0.64) at the lower end of that range. Unaveraged, it is under 0.002, as in a gap or a very light band, from about −1.39 to −1.09 eV."]}, "run_times": {"this_property": ["Our DFT code, r²SCAN single point with density of states (14 atoms, 294 k-points, 1,584-point k-mesh for the density of states): 33 s on 16 vCPUs (AMD EPYC)."]}}